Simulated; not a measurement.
{"formula": "CaLa5", "space_group": "P-62m", "property": "relaxed structure and formation energy", "method": {"name": "r²SCAN", "program": "dft", "known_error": "On alloys and other crystals with few anions or none in our tests, it missed measured formation enthalpies by 0.05 eV per atom and volumes by 1.5% on average. Its competing phases and elements may have used any of our builds. Put on one zero, their energies agreed within 0.13 meV per atom in nine of ten, but about one magnetic run in fifty ended in another state."}, "notes": ["A learned potential took the relaxation's first steps, and DFT finished it. No distortion of lower symmetry was looked for, except any that an order of spins or orbitals brings, so the crystal may be unstable against one.", "The hull is built from a list of measured and predicted phases of these elements, in the same method. Most of those were relaxed by a learned potential and then loosely by DFT, which in a few left the potential's cell as it was.", "The states at the Fermi level are averaged over about 0.1 eV.", "A label such as La1 counts that element's sites, in the structure's order.", "The formation energy is relative to fcc Ca and double hcp La."], "caution": "Some of these results are doubtful; see the notes after them.", "structure": {"cell": {"a": 6.661, "c": 6.044}, "sites": [["Ca", "1a", 0, 0, 0], ["La", "2c", "1/3", "2/3", 0], ["La", "3g", 0.3452, 0, 0.5]], "relaxed_in": "r²SCAN", "before_relaxation": {"source": "a calculated one from the Alexandria database", "space_group": "P-62m", "cell": {"a": 6.597, "c": 6.03}, "sites": [["Ca", "1a", 0, 0, 0], ["La", "2c", "1/3", "2/3", 0], ["La", "3g", 0.352, 0, 0.5]]}}, "values": {"formation_energy_eV_per_atom": 0.048, "energy_above_hull_meV_per_atom": 48, "cohesive_energy_eV_per_atom": 3.57, "band_gap_eV": 0.0, "states_at_fermi_level_per_eV_per_atom": 1.47, "unenhanced_sommerfeld_coefficient_mJ_per_K2_per_mol_of_atoms": 3.46, "density_g_per_cm3": 5.25, "volume_Å3_per_atom": 38.71, "magnetic_order": "antiferromagnetic", "kind_of_order_is_decided_in_this_method": true, "net_moment_μB_per_formula_unit": 0.0, "dimensions_of_bonding": 3, "is_polar": false, "nearest_neighbours_Å": {"La–La": 3.73, "Ca–La": 3.8}, "neighbours": {"Ca": "12 La (6 at 3.80 and 6 at 3.85 Å) [anticuboctahedron]", "La1": "9 La (6 at 3.73 and 3 at 3.85 Å) and 3 Ca at 3.85 Å [anticuboctahedron]", "La2": "10 La (4 at 3.73, 4 at 3.78 and 2 at 3.98 Å) and 2 Ca at 3.80 Å [anticuboctahedron]"}, "lowest_mixture_of_other_formulas": [{"formula": "La", "share_of_atoms": 0.833}, {"formula": "Ca", "share_of_atoms": 0.167}], "energy_above_that_mixture_meV_per_atom": 48}, "notes_on_the_results": {"notes": ["Another structure of this formula, one from Alexandria in space group P4/mmm, lies 26 meV per atom below the crystal. That structure has a formation energy of 0.023 eV per atom and 38.5 Å³ per atom, and is listed with 6 atoms in its primitive cell. On its own mesh of k-points, that structure's gap is zero in r²SCAN.", "Only some starts reach its moments, and DFT often gives such a metal moments that the real one lacks, so this one's may not be real.", "In its magnetic order, a distortion strains the crystal by up to 0.3% and shifts atoms by up to 0.07 Å, which is averaged out in the structure that is given."]}, "run_times": {"relaxation_and_ground_state": ["The learned potential PET-MAD, first guess at the structure, which DFT may not use (6 atoms): 10 s on 4 vCPUs (AMD EPYC).", "r²SCAN single point, 7 runs: from 17 s (6 atoms, 162 k-points, light settings) to 2.0 min (6 atoms, 162 k-points, spin-polarised, light settings) on 4 vCPUs (Intel Xeon), summing to 7.4 min.", "r²SCAN single point, 5 runs (12 atoms, 108 k-points, spin-polarised, light settings): 59 s to 2.1 min each on 16 vCPUs (Intel Xeon), summing to 6.8 min.", "r²SCAN relaxation, 6 runs: from 21 s (6 atoms, 8×8×8 k-mesh, 5 steps) to 4.5 min (12 atoms, 256 k-points, spin-polarised, 3 steps) on 16 vCPUs (Intel Xeon), summing to 14 min.", "r²SCAN relaxation (6 atoms, 6×6×6 k-mesh, 7 steps): 66 s on 4 vCPUs (Intel Xeon).", "r²SCAN single point with band energies (12 atoms, 256 k-points, bands at 108 k-points, spin-polarised): 5.6 min on 16 vCPUs (Intel Xeon).", "Together these used 7.6 vCPU-hours."]}}